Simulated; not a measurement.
{"formula": "C4H17MnN3O10S", "space_group": "P-1", "property": "refractive index and optical absorption", "method": {"name": "r²SCAN+U+rVV10 by independent particles, moved to HSE06's gap, without excitons, local fields, phonons or spin–orbit coupling", "program": "dft", "known_error": "We have no test on magnets, and in our tests on 54 other crystals with direct gaps over 1.2 eV, it missed the refractive index measured below the gap by 3% on average."}, "notes": ["In a magnet one shift for all transitions is crude, and those within an ion's own shell, which colour many such crystals, are missing.", "The onsets share the error of HSE06's gap. In our tests on eight chalcogenides of divalent manganese, HSE06 missed the measured gap by 0.3 eV on average, and was about 1 eV too narrow in the one oxide.", "Coordinates of k are in the reciprocal axes of the conventional cell.", "The remaining notes are on the crystal's structure and ground state.", "In our tests on oxides of divalent Mn or Ni, the gap in r²SCAN with a U was mostly too narrow, by up to 1.8 eV.", "r²SCAN+U+rVV10 can choose the wrong magnetic order, or give one to a crystal that really has none."], "caution": "The crystal's structure or ground state is in some doubt; see the notes after the results.", "structure": {"cell": {"a": 6.518, "b": 8.409, "c": 12.877, "alpha": 76.02, "beta": 78.75, "gamma": 79.81}, "sites": [["N", "2i", 0.1655, 0.2346, 0.5011], ["N", "2i", 0.2181, 0.8446, 0.6931], ["N", "2i", 0.289, 0.9, 0.5054], ["H", "2i", 0.0741, 0.3286, 0.9266], ["H", "2i", 0.095, 0.5422, 0.27], ["H", "2i", 0.1008, 0.1706, 0.6679], ["H", "2i", 0.1621, 0.6676, 0.0855], ["H", "2i", 0.1526, 0.4747, 0.6908], ["H", "2i", 0.1772, 0.8862, 0.7627], ["H", "2i", 0.2186, 0.1141, 0.1271], ["H", "2i", 0.2492, 0.9213, 0.162], ["H", "2i", 0.2432, 0.2707, 0.3331], ["H", "2i", 0.2856, 0.7256, 0.6954], ["H", "2i", 0.3091, 0.7009, 0.4839], ["H", "2i", 0.3489, 0.9664, 0.3387], ["H", "2i", 0.3723, 0.0766, 0.855], ["H", "2i", 0.3646, 0.3227, 0.019], ["H", "2i", 0.3757, 0.3572, 0.1307], ["H", "2i", 0.4164, 0.5623, 0.4159], ["H", "2i", 0.4041, 0.8839, 0.899], ["Mn", "1a", 0, 0, 0], ["Mn", "1g", 0, 0.5, 0.5], ["C", "2i", 0.1595, 0.1253, 0.5941], ["C", "2i", 0.2241, 0.9542, 0.5982], ["C", "2i", 0.2371, 0.1801, 0.4087], ["C", "2i", 0.2959, 0.0132, 0.4125], ["O", "2i", 0.0233, 0.4559, 0.6704], ["O", "2i", 0.0479, 0.7323, 0.048], ["O", "2i", 0.1475, 0.0165, 0.1362], ["O", "2i", 0.2949, 0.5938, 0.4679], ["O", "2i", 0.2955, 0.9819, 0.8884], ["O", "2i", 0.3068, 0.4129, 0.8948], ["O", "2i", 0.3325, 0.5402, 0.1773], ["O", "2i", 0.3848, 0.2664, 0.0936], ["O", "2i", 0.4114, 0.4986, 0.7017], ["O", "2i", 0.4594, 0.7772, 0.2061], ["S", "2i", 0.4802, 0.3974, 0.8032]], "relaxed_in": "r²SCAN+U+rVV10 (U = 1.7 eV on Mn)", "starting_structure": "a measured one from the Crystallography Open Database"}, "values": {"refractive_index_at_long_wavelengths": 1.59, "electronic_permittivity": 2.52, "refractive_index_at_589_nm": 1.61, "refractive_index_at_589_nm_by_polarisation": {"at 9° from a": 1.5, "at 25° from b": 1.63, "at 31° from c": 1.71}, "birefringence_at_long_wavelengths": 0.181, "birefringence_at_589_nm": 0.211, "abbe_number": 29, "onset_of_direct_absorption_at_1_per_μm_eV": 3.96, "onset_above_band_gap_eV": 0.56, "onset_of_direct_absorption_at_10_per_μm_eV": 4.02, "direct_absorption_at_589_nm_per_μm": 0, "efficiency_of_an_ideal_solar_cell_0.5_μm_thick_by_direct_absorption_percent": 0.2}, "ground_state": {"method": "r²SCAN+U+rVV10", "program": "dft", "energy_above_hull_meV_per_atom": 101, "magnetic_order": "ferromagnetic", "kind_of_order_is_decided_in_this_method": false}, "notes_on_the_results": {"notes": ["Every transition is moved up by 1.18 eV, which makes the least direct gap 3.45 eV, as in HSE06. The band gap in HSE06 is 3.41 eV, and without a phonon or the flip of a spin nothing is absorbed between the two.", "The transition across r²SCAN+U+rVV10's least direct gap, at the zone-boundary point k = (0.5, 0.5, 0.5), is weak: its Kane energy 2|p|²/m is 0.02 eV, as a mean over polarisations. The first transition at that point whose mean Kane energy is 1 eV or more lies 2.13 eV higher.", "Direct absorption that is under 1 per μm, but can still matter in a thick piece, begins at the least direct gap of 3.45 eV.", "Some polarisation reaches 1 per μm at 3.45 eV, and each has done so by 5.27 eV. But they don't all reach it at once until 5.53 eV.", "Up to 10 eV, the mean ε₂, smoothed by 0.1 eV, has 5 peaks, of which the lowest in energy and the most prominent are 0.95 at 4.1 eV, 1.2 at 4.6 eV, 2.1 at 5.9 eV and 1.3 at 8.1 eV.", "The remaining notes are on the crystal's structure and ground state.", "The magnetic order is undecided, since the lowest states are too close to rank with confidence."]}, "run_times": {"this_property": ["HSE06 single point with band energies (72 atoms, 18 k-points, bands at 8 k-points, spin-polarised): 2.0 min on 32 vCPUs (Intel Xeon).", "r²SCAN+U+rVV10 single point with independent-particle optics (72 atoms, 72 k-points, 310 bands, k·p interpolation between the k-points, spin-polarised): 5.9 min on 16 vCPUs (Intel Xeon).", "r²SCAN+U+rVV10 single point with independent-particle optics (72 atoms, 72 k-points, 1 k-point for the optics, 102 empty bands, spin-polarised): 2.5 min on 16 vCPUs (AMD EPYC).", "Together these used 3.3 vCPU-hours."]}}